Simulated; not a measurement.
{"fragment": "CH3CCH", "formula": "C3H4", "face": "Al₃Ta(110)", "about": "Part of a network of reactions for the thermal atomic layer deposition of Al3Ta on itself. The slab was cut from the crystal at rev-vdW-DF2's lattice (a = 3.846, c = 8.550 Å), and is 8.1 Å thick, with its lowest 57% of atoms held and Al outermost. In rev-vdW-DF2 it had the lowest surface energy of 23 endings of 9 low-index faces that aren't polar, each in its smallest cell, at chemical potentials midway between those of the film's equilibria with its two neighbouring solids. In rev-vdW-DF2's tests of this slab with Cl, CO and an adatom, a finer k-mesh than the energies' moved an energy of adsorption by up to 0.01 eV (0.7%), a wider cell (where the site was the same) by 0.01 eV (0.6%), and more held layers by 0.04 eV (2.3%), where the percentages are of those energies' mean size.", "method": "Plane-wave PAW DFT. rev-vdW-DF2 made the structures and vibrations, from starts that learned potentials proposed, and r²SCAN+rVV10, optB88-vdW and RPBE are single points on those structures. optB88-vdW is close kin to rev-vdW-DF2, so their agreement shows little, and RPBE has no dispersion, so it binds large fragments too weakly. A star marks what is adsorbed. Each fragment is alone in its cell on a clean face, where a film that grows is crowded and rough. Energies are electronic, with no zero-point energy unless they say so. The slab is Al66Ta18, with its lowest 48 atoms held, in a cell of 1.40 nm² by 25 Å, with a dipole correction. Its k-mesh is 2×2 shifted for structures and 3×3 for energies, which are extrapolated from a Gaussian smearing of 0.2 eV. Each energy had a search for lower electronic states. rev-vdW-DF2's also tested for a magnet, and the other methods have spin only where it found one. Free molecules and solids were relaxed in rev-vdW-DF2 too, in cells and meshes of their own, and each method has one cutoff for them and the slab. Atoms count as bonded within 1.22 times the sum of their covalent radii plus 0.1 Å, and hollows of different stacking aren't told apart. Wavenumbers are with the slab held still, so by the reduced mass the stretch of a bond to one of its atoms is too low, by up to about half where that atom is much the lighter.", "search": "The learned potential PET-MAD relaxed 112 starts, which were made by docking it at random sites. It then tried 64 changes to the lowest. Another learned potential relaxed 144 more starts. DFT relaxed 5 of the proposed structures.", "known_errors": ["Against 9 binding energies of H, O and small molecules on Ru, Rh and Ir, derived from measurements, the mean absolute error was 0.33 eV (29% of the mean size) in rev-vdW-DF2, 0.49 (43%) in r²SCAN+rVV10, 0.33 (29%) in optB88-vdW and 0.29 (25%) in RPBE. In rev-vdW-DF2, all of them were too strong. RPBE's error is mostly that of NH₃ and two alkanes, which it binds too weakly or not at all. In rev-vdW-DF2, 7 differences between them of over 0.2 eV (0.61 on average) were 25% off, and 100% had the right sign. So rev-vdW-DF2 missed our pass mark (0.2 eV and 25%, with differences under 50% off and 85% right in sign). Trends between faces are barely tested. No measured case had a halogen, a precursor or a large ligand, or was on Mo or a compound.", "A random 75 early fragments were searched again, about three times as hard and from another seed. In rev-vdW-DF2 that found a state over 0.1 eV lower (3% of a mean formation energy) in 6 of them, by at most 0.8 eV. The larger ones among them had had about 50 to 65 starts on PET-MAD, where later ones have 112."], "adsorption_energy_eV": {"reaction": "CH3CCH(g) → CH3CCH*", "rev-vdW-DF2": -1.68, "r²SCAN+rVV10": -1.75, "optB88-vdW": -1.67, "RPBE": -0.94, "range": "0.81 eV, 54% of their mean size (0.08 eV without RPBE)", "signs": "agree"}, "formation_energy_eV": {"reaction": "3 CH4(g) → CH3CCH* + 4 H2(g)", "rev-vdW-DF2": 3.15, "r²SCAN+rVV10": 3.56, "optB88-vdW": 3.1, "RPBE": 4.03, "range": "0.93 eV, 27% of their mean size (0.46 eV without RPBE)", "signs": "agree"}, "desorption": {"about": "Whole, by detailed balance with an ideal gas, assuming that every collision sticks with no barrier, on 15 sites a nm². It may react sooner. The adsorbate's atoms vibrate harmonically on a rigid slab, with imaginary modes and those under 50 cm⁻¹ raised to that, which understates the entropy of what is loosely bound.", "°C": [200, 300, 400], "rev-vdW-DF2_zero_point_change_on_adsorbing_eV": 0.05, "free_energy_of_adsorption_at_10_Pa_eV": {"rev-vdW-DF2": [-0.38, -0.12, 0.14], "r²SCAN+rVV10": [-0.45, -0.19, 0.07], "optB88-vdW": [-0.37, -0.1, 0.16], "RPBE": [0.36, 0.62, 0.88]}, "log10_rate_constant_per_s": {"rev-vdW-DF2": [0.0, 3.0, 5.1], "r²SCAN+rVV10": [-0.7, 2.4, 4.6], "optB88-vdW": [0.2, 3.1, 5.2], "RPBE": [7.9, 9.5, 10.6], "range": [8.6, 7.1, 6.0], "range_without_RPBE": [0.9, 0.7, 0.6]}}, "in_rev-vdW-DF2": {"bonded": "C to 1 Al and 1 Ta; C to 2 Al", "bonds_to_the_slab_Å": {"C1–Al(s)": [2.11], "C1–Ta(s)": [2.31], "C3–Al(s)": [1.99, 2.2]}, "own_bonds_Å": {"C1–H2": 1.11, "C1–C3": 1.4, "C3–C4": 1.5, "C4–H5": 1.1, "C4–H6": 1.1, "C4–H7": 1.1}, "bader_charge_e": -1.63, "bader_charges_e": {"C1": -0.72, "H2": -0.01, "C3": -0.93, "C4": 0.02, "H5": 0.01, "H6": -0.01, "H7": 0.0}, "work_function_eV": {"clean": 4.01, "with_it": 3.88}, "d_band_centre_of_the_bonded_atoms_when_clean_eV": 0.47, "largest_move_of_a_slab_atom_Å": 0.24, "wavenumbers_cm-1": "100 136 154 244 280 339 395 582 831 911 992 1039 1178 1320 1346 1416 1432 2854 2904 2961 2976", "poses_and_their_eV_above_it_on_the_structures_mesh": [["C to 1 Al and 1 Ta; C to 2 Al", 0.0], ["C to 2 Al; C to 1 Al and 1 Ta", 0.08], ["C to 1 Al and 1 Ta (×2)", 0.09], ["C to 2 Al and 1 Ta (×2)", 0.19]], "structure_Å": "C1 0.00 0.00 1.01; H2 0.62 0.59 1.71; C3 -0.55 -1.18 1.52; C4 -0.40 -1.63 2.95; H5 -1.31 -1.38 3.52; H6 0.45 -1.13 3.45; H7 -0.26 -2.72 3.03; Ta(s) -0.35 0.67 -1.18; Al(s) 1.01 -1.57 0.03; Al(s) -1.88 -1.64 0.12"}, "run_times": ["a search for a fragment's poses with the learned potential PET-MAD (91 atoms): 386 s on 16 vCPUs (AMD EPYC).", "relaxations with a learned potential, and not DFT (91 atoms): 23 s on one shared H100.", "rev-vdW-DF2 relaxation of a slab, 6 runs (84 to 91 atoms): 35 to 505 s each on 16 vCPUs (AMD EPYC, Intel Xeon).", "rev-vdW-DF2 single point on a slab, with a search for lower electronic states, 3 runs (84 to 91 atoms): 18 to 570 s each on 16 vCPUs (AMD EPYC, Intel Xeon).", "r²SCAN+rVV10 single point on a slab, with a search for lower electronic states, 2 runs (84 to 91 atoms): 121 to 126 s each on 16 vCPUs (AMD EPYC).", "optB88-vdW single point on a slab, with a search for lower electronic states, 2 runs (84 to 91 atoms): 29 to 53 s each on 16 vCPUs (AMD EPYC).", "RPBE single point on a slab, with a search for lower electronic states, 2 runs (84 to 91 atoms): 28 to 36 s each on 16 vCPUs (AMD EPYC).", "rev-vdW-DF2 force constants of an adsorbate by finite differences in the DFT code, 2 runs (91 atoms): 776 to 909 s each on 16 vCPUs (Intel Xeon)."]}